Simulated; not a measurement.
{"formula": "Cs2CeCu3F12", "space_group": "R-3m", "property": "relaxed structure and formation energy", "method": {"name": "r²SCAN", "program": "dft", "known_error": "On oxides and halides in our tests, it missed measured formation enthalpies by 0.07 eV per atom and volumes by 1% on average. Its competing phases and elements may have used any of our builds. Put on one zero, their energies agreed within 0.13 meV per atom in nine of ten, but about one magnetic run in fifty ended in another state."}, "notes": ["A learned potential took the relaxation's first steps, and DFT finished it. No distortion of lower symmetry was looked for, except any that an order of spins or orbitals brings, so the crystal may be unstable against one.", "The hull is built from a list of measured and predicted phases of these elements, in the same method. Most of those were relaxed by a learned potential and then loosely by DFT, which in a few left the potential's cell as it was.", "In our tests the cohesive energies of 22 transition metals missed by 0.4 eV per atom on average, and a compound carries its elements' errors in proportion.", "A label such as F1 counts that element's sites, in the structure's order.", "The formation energy is relative to bcc Cs, fcc Ce, fcc Cu and F₂ molecules.", "Our list of phases has no other structure of this formula, so none was compared.", "r²SCAN can choose the wrong magnetic order, or give one to a crystal that really has none."], "caution": "Some of these results are doubtful; see the notes after them.", "structure": {"cell": {"a": 7.222, "c": 20.451}, "sites": [["Cs", "6c", 0, 0, 0.3976], ["Ce", "3a", 0, 0, 0], ["Cu", "9d", 0.5, 0, 0.5], ["F", "18h", 0.129, 0.871, 0.1705], ["F", "18h", 0.1491, 0.8509, 0.9454]], "relaxed_in": "r²SCAN", "before_relaxation": {"source": "a calculated one from the Alexandria database", "space_group": "R-3m", "cell": {"a": 7.329, "c": 20.722}, "sites": [["Cs", "6c", 0, 0, 0.3969], ["Ce", "3a", 0, 0, 0], ["Cu", "9d", 0.5, 0, 0.5], ["F", "18h", 0.1308, 0.8692, 0.1731], ["F", "18h", 0.1467, 0.8533, 0.9456]]}}, "values": {"formation_energy_eV_per_atom": -2.725, "energy_above_hull_meV_per_atom": 19, "cohesive_energy_eV_per_atom": 4.26, "band_gap_eV": 0.83, "gap_is_direct": true, "least_direct_gap_eV": 0.83, "density_g_per_cm3": 4.45, "volume_Å3_per_atom": 17.11, "magnetic_order": "ferrimagnetic", "kind_of_order_is_decided_in_this_method": true, "net_moment_μB_per_formula_unit": 1.0, "dimensions_of_bonding": 3, "is_polar": false, "nearest_neighbours_Å": {"Cu–F": 1.9, "Ce–F": 2.17, "Cs–F": 3.26}, "neighbours": {"Cs": "15 F at 3.26 to 3.62 Å", "Ce": "6 F at 2.17 Å [CeF₆ octahedron, angles 84 to 96°]", "Cu": "6 F (4 at 1.90 and 2 at 2.30 Å) [CuF₆ octahedron, uneven bonds, angles 85 to 95°]", "F1": "2 Cu at 1.90 Å (145° apart) and 2 Cs at 3.26 and 3.36 Å", "F2": "1 Ce at 2.17 Å, 1 Cu at 2.30 Å and 3 Cs (1 at 3.35 and 2 at 3.62 Å)"}, "shortest_distances_of_other_pairs_Å": {"Cu–Cu": 3.61, "Ce–Cu": 4.0}, "lowest_mixture_of_other_formulas": [{"formula": "CsCu2F5", "space_group": "P2_1/c", "share_of_atoms": 0.444, "formation_energy_eV_per_atom": -2.166}, {"formula": "CsCeF5", "space_group": "P2_1/c", "share_of_atoms": 0.389, "formation_energy_eV_per_atom": -3.795, "structure_is_from": "the Materials Project"}, {"formula": "CuF2", "space_group": "P2_1/c", "share_of_atoms": 0.167, "formation_energy_eV_per_atom": -1.833, "structure_is_from": "the Materials Project"}], "energy_above_that_mixture_meV_per_atom": 19}, "notes_on_the_results": {"notes": ["Through its 6 F, Ce shares corners with 6 Cu. Through its 6 F, Cu shares corners with 2 Ce and 4 Cu (Cu–F–Cu 145°). That count leaves out Cs.", "A non-collinear magnetic order, of which none was calculated, is likely to be lower.", "In its magnetic order, a distortion shifts atoms by up to 0.02 Å, which is averaged out in the structure that is given.", "The band gap is direct, at the zone-boundary point k = (0, 0, 1.5). Both edges of the gap belong to the minority spin. The conduction bands are as low at Γ, to within 0.01 eV. Here k is in the reciprocal axes of the conventional cell.", "Without a U, the gap in r²SCAN of a compound with moments on an open d shell can be several times too narrow."]}, "run_times": {"relaxation_and_ground_state": ["The learned potential PET-MAD, first guess at the structure, which DFT may not use (18 atoms): 12 s on 4 vCPUs (AMD EPYC).", "r²SCAN single point, 4 runs (18 atoms): from 12 s (50 k-points, light settings) to 27 s (50 k-points, spin-polarised) on 4 vCPUs (Intel Xeon), summing to 76 s.", "r²SCAN single point, 9 runs (spin-polarised): from 12 s (18 atoms, 50 k-points, light settings) to 67 s (36 atoms, 64 k-points) on 16 vCPUs (Intel Xeon), summing to 4.2 min.", "r²SCAN relaxation, 3 runs (spin-polarised): from 23 s (18 atoms, 4×4×4 k-mesh, 6 steps) to 78 s (36 atoms, 36 k-points, 6 steps) on 16 vCPUs (Intel Xeon), summing to 2.1 min.", "r²SCAN single point with band energies, 2 runs (18 atoms, 128 k-points, spin-polarised): 28 s (bands at 10 k-points) and 50 s (bands at 114 k-points) on 16 vCPUs (Intel Xeon).", "Together these used 2.1 vCPU-hours."]}}